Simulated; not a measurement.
{"formula": "HfZrTiNi3PdAs4", "space_group": "Pm", "property": "Bader charges", "method": {"name": "r²SCAN, with Bader's analysis of the density", "program": "our DFT code", "known_error": "In our tests on over 100 crystals, our DFT code's and VASP's mean charges of an element differed by 0.01 e in the median, and by about 0.3 e at most, in perchlorates, where our DFT code's match a calculation with all the electrons."}, "notes": ["Sites are numbered by element in the order of the structure's list, and are given only where an element's atoms differ by 0.05 e or more.", "A Bader charge is not an oxidation state: in a salt it's usually smaller, and in an alloy it also counts how the atoms share the space.", "Our own script averages the atoms' charges, and gives any maximum of the density on a bond between two like atoms of a non-metal or metalloid to those atoms.", "Electrons between the atoms, as in an electride, count as an atom's unless the density has a maximum there.", "The values leave out spin–orbit coupling."], "values": {"mean_charges_e": {"Hf": 1.65, "Zr": 1.68, "Ti": 1.43, "Ni": -0.21, "Pd": -0.46, "As": -0.92}, "charges_of_unlike_sites_e": {"Ni1": -0.18, "Ni2": -0.23, "Ni3": -0.23, "As1": -0.7, "As2": -0.9, "As3": -1.11, "As4": -0.95}, "mean_basin_volumes_Å3": {"Hf": 13.3, "Zr": 13.4, "Ti": 10.4, "Ni": 12.8, "Pd": 18.6, "As": 20.5}}, "structure": {"cell": {"a": 6.394, "b": 3.784, "c": 7.289, "beta": 89.84}, "sites": [["Hf", "1a", 0, 0, 0], ["Zr", "1b", 0.0689, 0.5, 0.6147], ["Ti", "1a", 0.5136, 0, 0.1204], ["Ni", "1a", 0.9085, 0, 0.3643], ["Ni", "1b", 0.1551, 0.5, 0.2479], ["Ni", "1b", 0.6944, 0.5, 0.8724], ["Pd", "1a", 0.3949, 0, 0.7347], ["As", "1a", 0.2966, 0, 0.4046], ["As", "1a", 0.777, 0, 0.6782], ["As", "1b", 0.3024, 0.5, 0.9484], ["As", "1b", 0.7748, 0.5, 0.205]], "relaxed_in": "r²SCAN", "starting_structure": "a calculated one from the Open Quantum Materials Database"}, "ground_state": {"method": "r²SCAN", "program": "our DFT code", "energy_above_hull_meV_per_atom": 21, "magnetic_order": "none"}, "run_times": {"this_property": ["Our DFT code, r²SCAN single point with Bader charges (11 atoms, 500 k-points): 35 s on 16 vCPUs (AMD EPYC)."]}}